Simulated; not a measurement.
{"formula": "Hg4MnSe5", "space_group": "I-4", "property": "band gap", "method": {"name": "HSE06, without phonons or spin–orbit coupling", "program": "dft", "known_error": "In our tests on eight chalcogenides of divalent manganese, HSE06 missed the measured gap by 0.3 eV on average, and was about 1 eV too narrow in the one oxide."}, "notes": ["Whether the gap is direct is judged in the zone of the magnetic cell, which is twice as large as the crystal's primitive cell and folds its bands.", "HSE06 can hold up moments and open a false gap in a compound that is really a metal, as many with one d electron or a mixed valence are.", "HSE06 with spin–orbit coupling isn't set up here for magnets.", "Spin–orbit coupling, which is left out, may change this gap.", "The remaining notes are on the crystal's structure and ground state.", "r²SCAN+rVV10 can give a metal moments that are too large, or that the real one lacks, and can choose the wrong order."], "caution": "The crystal's structure or ground state is in some doubt; see the notes after the results.", "structure": {"cell": {"a": 9.61, "c": 6.076}, "sites": [["Hg", "8g", 0.0992, 0.2966, 0.5018], ["Mn", "2a", 0, 0, 0], ["Se", "2c", 0, 0.5, 0.25], ["Se", "8g", 0.0959, 0.8076, 0.7633]], "relaxed_in": "r²SCAN+rVV10", "starting_structure": "a calculated one, made by putting other elements into a structure from the Materials Project or the Crystallography Open Database and relaxing it with the learned potential PET-OMat"}, "values": {"band_gap_eV": 0.53, "gap_type": "direct", "least_direct_gap_eV": 0.53, "band_gap_with_spin_orbit_eV": null}, "ground_state": {"method": "r²SCAN+rVV10", "program": "dft", "energy_above_hull_meV_per_atom": 30, "band_gap_eV": 0.0, "band_gap_with_spin_orbit_eV": 0.0, "magnetic_order": "antiferromagnetic"}, "notes_on_the_results": {"notes": ["The structure was relaxed as a metal's, since r²SCAN+rVV10 leaves it no gap.", "The remaining notes are on the crystal's structure and ground state.", "The ground state's bands, in r²SCAN+rVV10, touch or overlap only slightly, and that functional can close a real gap."]}, "run_times": {"this_property": ["HSE06 single point with band energies, 3 runs (20 atoms, 36 k-points, spin-polarised): from 84 s (bands at 2 k-points) to 2.4 min (bands at 5 k-points) on 32 vCPUs (Intel Xeon), summing to 5.8 min.", "PBEsol+U single point, 2 runs (20 atoms, 8 k-points, spin-polarised): 16 to 22 s each on 4 vCPUs (Intel Xeon).", "PBEsol+U search for the lowest filling of the orbitals (20 atoms, 8 k-points, spin-polarised, light settings): 94 s on 4 vCPUs (Intel Xeon).", "Together these used 3.2 vCPU-hours."]}}